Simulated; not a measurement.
{"formula": "Li2PbTcCl8", "space_group": "P-1", "property": "magnetic ground state among collinear orders", "method": {"name": "r²SCAN+rVV10", "program": "dft", "known_error": "On insulators without a U in our tests, it told rightly whether a magnet has a net moment or is an antiferromagnet in 124 of 135, missed measured ordered moments by 0.4 μB on average, and gave an order to 9 of 22 that really have none. Its competing phases and elements may have used any of our builds. Put on one zero, their energies agreed within 0.13 meV per atom in nine of ten, but about one magnetic run in fifty ended in another state."}, "notes": ["The moments are spins alone, and a site's is that within a sphere whose radius is about 0.4 of its atom's shortest bond. That holds only a third to three quarters of a 4d or 5d ion's spin.", "A label such as Cl2 counts that element's sites, in the structure's order.", "The values with spin–orbit coupling rest on a further run, with no atom moved and the spins started along c. All the others leave it out.", "Without a U, the gap in r²SCAN+rVV10 of a compound with moments on an open d shell can be several times too narrow."], "caution": "Some of these results are doubtful; see the notes after them.", "structure": {"cell": {"a": 6.202, "b": 6.342, "c": 8.082, "alpha": 68.14, "beta": 89.5, "gamma": 80.07}, "sites": [["Li", "2i", 0.4699, 0.3246, 0.1939], ["Pb", "1a", 0, 0, 0], ["Tc", "1b", 0, 0, 0.5], ["Cl", "2i", 0.0818, 0.2702, 0.218], ["Cl", "2i", 0.1422, 0.2128, 0.6439], ["Cl", "2i", 0.3457, 0.7706, 0.5236], ["Cl", "2i", 0.4261, 0.7278, 0.0691]], "relaxed_in": "r²SCAN+rVV10", "starting_structure": "a calculated one from the Alexandria database"}, "values": {"magnetic_order": "antiferromagnetic", "kind_of_order_is_decided_in_this_method": true, "net_moment_μB_per_formula_unit": 0.0, "site_moments_μB": {"Tc": [2.0, -2.0], "Cl2": [0.05, -0.05], "Cl3": [0.07, -0.07]}, "with_spin_orbit": {"sizes_of_spin_moments_μB": {"Tc": 1.99}}, "without_it_on_the_same_k_points": {"sizes_of_spin_moments_μB": {"Tc": 2.0}}, "list_of_orders": [{"order": "the ground state's order (spins opposed in all of the Tc–Tc pairs at 6.20 Å, all at 6.34 Å and all at 8.08 Å)", "energy_meV_per_magnetic_atom": -14.7}, {"order": "spins opposed in all of the Tc–Tc pairs at 6.20 Å, none at 6.34 Å and all at 8.08 Å", "energy_meV_per_magnetic_atom": -12.1}, {"order": "spins opposed in none of the Tc–Tc pairs at 6.20 Å, all at 6.34 Å and all at 8.08 Å", "energy_meV_per_magnetic_atom": -11.3}, {"order": "spins opposed in none of the Tc–Tc pairs at 6.20 Å, none at 6.34 Å and all at 8.08 Å", "energy_meV_per_magnetic_atom": -9.0}, {"order": "parallel spins", "energy_meV_per_magnetic_atom": 0}]}, "ground_state": {"method": "r²SCAN+rVV10", "program": "dft", "energy_above_hull_meV_per_atom": 65}, "notes_on_the_results": {"notes": ["By their coarse meshes of k-points, the list's energies can be several meV off.", "Spins are opposed in all of the Tc–Tc pairs at 6.20 Å and in all at 6.34 Å. The spins form alternating (111) layers, 4.5 Å apart. With its spins parallel, the net moment is 3.00 μB per formula unit, which counts the spin outside the spheres too.", "This is the lowest state found from 13 collinear starts. The list's distances and energies, per Tc, are from rougher runs with fewer k-points, on the structure relaxed from parallel spins. With the full k-points, and relaxed only where that promised a gain, this state lies 14.8 meV per Tc below parallel spins. Relaxing this order promised next to no gain, so its structure is the one to which the parallel start relaxed. The list leaves out further states, from −5.9 up."]}}